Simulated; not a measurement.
{"formula": "Y2Pd5Sn2", "space_group": "P4/mmm", "property": "Mössbauer parameters", "of": {"nucleus": "119Sn"}, "method": {"name": "r²SCAN", "program": "dft", "known_error": "In our tests its isomer shifts missed 27 measured ones by 0.12 mm/s on average, and its splittings were typically a quarter off, and too large for tin(II)."}, "notes": ["The parameters are for atoms at rest. Velocities are for the γ ray of 23.87 keV. The splitting has the sign of eQVzz, for the excited level's tabulated quadrupole moment Q of −132 mb (Stone, IAEA, INDC(NDS)-0833, 2021).", "The isomer shift is against CaSnO₃ or SnO₂, from the density at the nucleus by a straight line that is fitted to the measured shifts of 27 sites. How well it ranks similar crystals hasn't been tested.", "Spin–orbit coupling is left out, which can move the gradients at and beside Sn. In our tests it moved some heavy elements' by next to nothing, and Bi's in Bi₂Se₃ by over half."], "values": {"sites": {"Sn": {"isomer_shift_mm_per_s": 1.57, "quadrupole_splitting_mm_per_s": -0.81, "Vzz_1e21_V_per_m2": 9.73, "asymmetry": 0, "Vzz_axis": "along c (towards a neighbouring Sn)"}}}, "structure": {"cell": {"a": 4.315, "c": 9.526}, "sites": [["Y", "1a", 0, 0, 0], ["Y", "1b", 0, 0, 0.5], ["Pd", "1c", 0.5, 0.5, 0], ["Pd", "4i", 0, 0.5, 0.2024], ["Sn", "2h", 0.5, 0.5, 0.3556]], "relaxed_in": "r²SCAN", "starting_structure": "a guess, made by putting other elements into a known structure and scaling its cell"}, "ground_state": {"method": "r²SCAN", "program": "dft", "energy_above_hull_meV_per_atom": 113, "magnetic_order": "none"}, "notes_on_the_results": {"notes": ["By Löwdin's projections, Sn's valence shell holds 1.29 s and 3.04 p electrons, of which the p orbital along the axis of Vzz holds 0.89 electrons, and the two across it 1.08 each on average. These counts move charge from anions to cations, so they compare only between sites with like neighbours, and to about 0.03 electron. In our tests an imbalance of under 0.2 electron followed the gradient poorly. In a few test crystals an s electron was worth about +3.6 mm/s of shift, and a p electron −0.4."]}, "run_times": {"this_property": ["r²SCAN single point with electric field gradients (9 atoms, 2,250 k-points): 29 s on 16 vCPUs (AMD EPYC).", "r²SCAN single point with electric field gradients (9 atoms, 1,152 k-points): 30 s on 4 vCPUs (AMD EPYC).", "r²SCAN single point (9 atoms, 486 k-points): 24 s on 4 vCPUs (AMD EPYC).", "Together these used 11 vCPU-minutes."]}}